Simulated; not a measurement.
{"formula": "C8H26Br6O4S4Te", "space_group": "P-1", "property": "band gap under pressure", "method": {"name": "r²SCAN+rVV10, from cells of slightly less and more volume with the shape and atoms relaxed, at 0 K", "program": "dft", "known_error": "In our tests of r²SCAN on nine mostly stiff crystals without moments, the gap's dE/d ln V was on average 1.0 eV from the measured one and its dE/dP 7 meV per GPa, though a soft crystal's error per GPa can be many times that."}, "notes": ["Its molecules, chains or layers are only weakly bound to one another, so the modulus, and any slope per GPa, is rough.", "The slopes leave out spin–orbit coupling, which can change them.", "The remaining notes are on the crystal's structure and ground state.", "In a crystal of molecules, the gap in r²SCAN+rVV10 was typically 35 to 45% narrower than by G₀W₀ in our tests.", "With spin–orbit coupling a gap in r²SCAN+rVV10 is usually too narrow, so it needn't be nearer the real one than the gap without."], "caution": "Some of these results are doubtful; see the notes after them.", "values": {"gap_slope_with_pressure_meV_per_GPa": -89.2, "gap_slope_with_log_volume_eV": 0.96, "least_direct_gap_slope_with_log_volume_eV": 0.78, "hydrostatic_bulk_modulus_GPa": 10.7}, "structure": {"cell": {"a": 7.98, "b": 9.159, "c": 10.441, "alpha": 66, "beta": 70.81, "gamma": 66.08}, "sites": [["C", "2i", 0.0233, 0.7016, 0.5413], ["C", "2i", 0.246, 0.4827, 0.9185], ["C", "2i", 0.2781, 0.0188, 0.4731], ["C", "2i", 0.4843, 0.2764, 0.762], ["H", "2i", 0.0471, 0.7697, 0.4271], ["H", "2i", 0.0743, 0.5661, 0.5601], ["H", "2i", 0.088, 0.7323, 0.6002], ["H", "2i", 0.1426, 0.4886, 0.8679], ["H", "2i", 0.1925, 0.9752, 0.4431], ["H", "2i", 0.2121, 0.5981, 0.9417], ["H", "2i", 0.2482, -0.0061, 0.5885], ["H", "2i", 0.2615, 0.3743, 1.0156], ["H", "2i", 0.3633, 0.3056, 0.7186], ["H", "2i", 0.4254, 0.9611, 0.4334], ["H", "2i", 0.3853, 0.7501, 0.3144], ["H", "2i", 0.4903, 0.1701, 0.8606], ["H", "2i", 0.4585, 0.3525, 0.39], ["O", "2i", 0.3044, 0.2997, 0.4651], ["O", "2i", 0.4228, 0.6027, 0.66], ["Te", "1a", 0, 0, 0], ["S", "2i", 0.2225, 0.2418, 0.3871], ["S", "2i", 0.4671, 0.4536, 0.8022], ["Br", "2i", 0.0252, 0.6937, 0.1992], ["Br", "2i", 0.1068, 0.0939, 0.1685], ["Br", "2i", 0.3663, 0.8751, 0.8776]], "relaxed_in": "r²SCAN+rVV10", "starting_structure": "a measured one from the Crystallography Open Database"}, "ground_state": {"method": "r²SCAN+rVV10", "program": "dft", "energy_above_hull_meV_per_atom": 95, "band_gap_eV": 2.88, "band_gap_with_spin_orbit_eV": 2.61, "magnetic_order": "none"}, "notes_on_the_results": {"notes": ["With 2% less and more volume (steps of 0.02 in ln V), and the shape and atoms relaxed, the pressure changes by +0.23 and −0.19 GPa, which is a bulk modulus of 10.7 GPa. Each 1% of volume changes a by 0.23%, b by 0.27% and c by 0.39%, and the angles too.", "The r²SCAN+rVV10 gap changes by −20 meV when squeezed and by +18 meV when stretched, so dE/d ln V is 0.96 eV and dE/dP is −89.2 meV per GPa.", "The least direct gap changes by −16 meV when squeezed and by +15 meV when stretched, so its dE/d ln V is 0.78 eV and its dE/dP is −72.8 meV per GPa.", "A slope of under 1 eV in the volume is within the method's error, so even its sign is unsure."]}, "run_times": {"this_property": ["r²SCAN+rVV10 relaxation in a fixed cell, 11 runs (49 atoms, 80 k-points): from 58 s (1 step) to 3.3 min (10 steps) on 16 vCPUs (Intel Xeon), summing to 23 min.", "r²SCAN+rVV10 single point with band energies, 3 runs (49 atoms, 3×3×3 k-mesh): from 19 s (bands at 52 k-points) to 40 s (bands at 64 k-points) on 16 vCPUs (Intel Xeon), summing to 85 s.", "Together these used 6.4 vCPU-hours."]}}